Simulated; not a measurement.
{"reaction": "[Ru(C₂H₇NO)(H₂O)₄]²⁺ + H₂O ⇌ [Ru(C₂H₇NO)(OH)(H₂O)₄]⁺ + H⁺", "what": "Loss of a proton from Ru(II) with 1 × ethanolamine, at a net charge of +2", "ligand": {"name": "ethanolamine", "as_a_neutral_molecule": "C₂H₇NO", "SMILES_without_its_movable_protons,_and_with_its_donors_numbered": "[NH2:1]CC[O-:2]"}, "about": "An equilibrium in water at 25 °C and infinite dilution, of the sort that decides what wet etches, cleans and polishes dissolve and keep in solution. A complex here has one central atom, and is given in its lowest form found, with whatever number of bound waters that has. Ions and ligands are crossed to fill series, so many of these species would really precipitate, polymerise or react further, or form too slowly to be seen, and none of that is considered.", "series": ["Loss of a proton from M(II) with 1 × ethanolamine, at a net charge of +2", "Loss of a proton from Ru(II) with 1 × L, at a net charge of +2", "Loss of a proton from Ru(II) with n × ethanolamine, at a net charge of +2", "Loss of a proton from Ru(II) with 1 × ethanolamine, at a net charge of q"], "method": {"solvent": "There are two models of the water, both inside a continuum. The fuller one gives each solute 12 explicit outer waters, beyond any that are bound to its centre. The other has no outer waters. The continuum has no hydrogen bonds, and hydrates small or highly charged ions too weakly, so without outer waters a reaction that neutralises charge is often too favourable by many powers of ten.", "structures": "The learned potential OrbMol-v2, with a cheap continuum and corrections from DFT, searched the number of bound waters, the donors, the protons' places, the shape and the conformation. The lowest forms were then relaxed in B3LYP-D4 by PySCF, in C-PCM water with SMD's radii, with def2-SVP on H to F, def2-TZVP on heavier atoms (less the main groups' f functions), and diffuse functions on N, chalcogens and halogens. They were ranked by their free energy in ωB97M-V, the main method, less 8 kJ/mol for each bound water, which is our estimate of its gain from outer waters. The lowest was given outer waters, as were any close second and any likely form with one or two more bound waters, which may last only among outer ones. The lowest of those was then taken, by that method and the potential's vibrations, or by DFT's own where those were in doubt. It's used in every method. The model with no outer waters uses the form from which that cluster was begun, which needn't be its own lowest. Except under its clusters, a species is described below as it is with no outer waters.", "outer_waters": "The learned potential searched about 250 arrangements of the outer waters on that form, and B3LYP-D4 relaxed the whole of the likeliest cluster in which the solute keeps its protons and ligands. Its vibrations are from one-sided differences of DFT's forces, less the potential's estimate of their anharmonic error. A solute X has the chemical potential of X(H₂O)₁₂, less that of (H₂O)₁₂ at a twelfth of the liquid's concentration. One minimum so stands for the liquid's many arrangements. Bound waters may come off as it relaxes, which leaves more than 12 outer ones, and those further ones are subtracted at water's own chemical potential. The solute's conformation isn't searched again among the waters, so it may keep an inner hydrogen bond that they would really open. A free ligand, or an ion with only water's ligands, usually has the mean of two or three independent searches. Any CCSD(T) value with outer waters is ωB97M-V's, plus what CCSD(T) changes in the reaction without them, in which each proton is for this counted as H₃O⁺ less H₂O. There is none if a species has another form among the waters.", "free_energies": "All methods share the terms for nuclear motion: a rigid rotor with B3LYP-D4's unscaled harmonic vibrations, from differences of its forces, with Grimme's free-rotor entropy for modes under about 100 cm⁻¹. Small imaginary wavenumbers, which waters' nearly free turns often give, count as real. The terms include the spin's multiplicity and the symmetry number, which for a complex and its clusters is that of its donors on the nearest ideal polyhedron, halved if it's chiral and its ligand isn't. A linear complex has the whole molecule's, if that is larger. Other forms, conformers and orbital degeneracy aren't counted. Solutes are at 1 mol/L, and water is the pure liquid.", "energies": "Final energies are single points by PySCF, in the def2-TZVPD basis with density fitting, in SMD's continuum of water at 25 °C, with SMD18's radii for Br and I and at least 2 Å for each metal. Elements past Kr have def2's scalar-relativistic core potentials, and there is no other relativity, no spin–orbit coupling and no counterpoise correction. The second continuum is C-PCM, with 1.2 times the van der Waals radii (1.32 Å for H, and at least 2.4 Å for metals) and no surface tensions. The values in a vacuum are on the same structures. There most ions with two or more negative charges don't bind their last electrons, which only the basis holds in. CCSD(T) is a composite estimate of its basis limit in a vacuum, with ωB97M-V's solvation energy added: Hartree–Fock in quadruple zeta, MP2's correlation extrapolated from triple and quadruple zeta (both by PySCF), and Psi4's DLPNO-CCSD(T) less its local MP2 in triple zeta, with its normal cut-offs, but for a tight one on pairs and looser ones on triples. The bases are jun-cc-pV(n+d)Z for H, B to F and Al to Cl, cc-pwCVnZ for the d block, and aug-cc-pwCVnZ less its highest diffuse shell for the heavier p block, with core potentials from Cu on. The d block's outer cores and the heavier p block's d shells are correlated, and other cores are frozen. On 14 small reactions of ours, the local approximation was 0.014 eV (0.6% of their mean size) from canonical CCSD(T) on average, and at most 0.04 eV (3%), and bound every complex a little too weakly. ", "water": "With outer waters, a water molecule's chemical potential is the step from (H₂O)₁₂ to (H₂O)₁₃, by the means of about 16 searches of each. Without them, it's that of one molecule in the continuum, at 55.34 mol/L.", "protons": "With outer waters, the proton's chemical potential is calculated, as the step from (H₂O)₁₂ to H⁺(H₂O)₁₂. Without them it isn't calculated: its hydration free energy is −1112.5 kJ/mol, which Tissandier and colleagues derived from measurements (as given by Kelly, Cramer and Truhlar, J. Phys. Chem. B 111, 408).", "properties": "Charges, spins and Wiberg's bond orders are of ωB97M-V's orbitals in SMD, in intrinsic atomic orbitals that are built on the free atoms' Hartree–Fock orbitals. The frontier levels are that calculation's too, where the lowest empty one is often a diffuse state, and the dipole is about the centre of mass.", "tests": "Of 464 species that were searched again with twice the starts, 13 came out over 14 kJ/mol lower with outer waters, which is 2.5 powers of ten in a constant, and 13 as much higher. The largest fall was 25 kJ/mol. Of 925 searches of outer waters on ions that had several, 1 ended over 25 kJ/mol above their middle one, or the lower of two. Such a stray is left out, but wouldn't be noticed in a complex with a ligand, which nearly always has only one. In 189 reactions with no outer waters, ωB97M-V/def2-QZVPPD was 2.9 kJ/mol from the main method on average (4.2% of their free energies' mean size). In 189 reactions with no outer waters, ωB97M-V by Psi4 was 0.9 kJ/mol from the main method on average (1.3% of their free energies' mean size).", "runs": "The runs below include those on rival forms, whose warnings needn't apply to the forms that are used."}, "results": [{"model": "with 12 outer waters", "equation": "[Ru(C₂H₇NO)(H₂O)₄]²⁺ + H₂O ⇌ [Ru(C₂H₇NO)(OH)(H₂O)₄]⁺ + H⁺", "known_error": "Against 183 pKa values of complexes and oxoacids that were measured, or follow from measured constants, ωB97M-V's values with 12 outer waters were 1.6 powers of ten off on average (26% of their mean size), with a mean error of −0.3. The other methods' average misses were: PBE0-D3(BJ) 2.2, r²SCAN-D4 2.6, CCSD(T) 2.1 (on 81). Between like-charged cases that differ only in the ion or the ligand, the 1548 changes were off by 55% of their measured mean size, and 90% of the 1221 of a power of ten or more had the right sign. Within one oxidation state, the 563 changes were off by 80% of their measured mean size, and 85% of the 362 of a power of ten or more had the right sign. The check of ωB97M-V, whose marks were 2 powers of ten, 50% and 85%, was missed. For the 27 with this case's charges, the mean error was −0.4, with a standard deviation of 1.6. Too few have this ion or this ligand to give an error for those.", "scatter": "Independent searches of one solute's outer waters scatter by about 6 kJ/mol, which here is a standard deviation of about 1.4 in the value.", "pKa": {"ωB97M-V": 10.6, "PBE0-D3(BJ)": 8.5, "r²SCAN-D4": 7.7, "CCSD(T)": 11.5}, "agreement": "The 4 methods agree in sign, and span 3.8, or 36% of ωB97M-V's value. They share the structures and the model of the water, whose errors aren't in that spread."}, {"model": "with no outer waters", "equation": "[Ru(C₂H₇NO)(H₂O)₄]²⁺ + H₂O ⇌ [Ru(C₂H₇NO)(OH)(H₂O)₄]⁺ + H⁺", "known_error": "Against 184 pKa values of complexes and oxoacids that were measured, or follow from measured constants, ωB97M-V's values with no outer waters were 3.7 powers of ten off on average (61% of their mean size), with a mean error of −1.6. The other methods' average misses were: PBE0-D3(BJ) 3.7, r²SCAN-D4 3.6, LC-ωPBE-D3(BJ) 3.8, CCSD(T) 4.3 (on 98). Between like-charged cases that differ only in the ion or the ligand, the 1583 changes were off by 91% of their measured mean size, and 87% of the 1256 of a power of ten or more had the right sign. Within one oxidation state, the 564 changes were off by 118% of their measured mean size, and 85% of the 363 of a power of ten or more had the right sign. The check of ωB97M-V, whose marks were 2 powers of ten, 50% and 85%, was missed. For the 27 with this case's charges, the mean error was −3.1, with a standard deviation of 2.6. Too few have this ion or this ligand to give an error for those.", "pKa": {"ωB97M-V": 10.7, "PBE0-D3(BJ)": 12.2, "r²SCAN-D4": 10.0, "LC-ωPBE-D3(BJ)": 13.9, "CCSD(T)": 13.3}, "agreement": "The 5 methods agree in sign, and span 3.9, or 36% of ωB97M-V's value. They share the structures and the model of the water, whose errors aren't in that spread.", "in_another_continuum": {"ωB97M-V in C-PCM": 8.5}}], "free_energy's_parts_kJ_per_mol": {"ωB97M-V energy in a vacuum": 647.5, "ωB97M-V SMD solvation": 542.4, "the protons' cited hydration": -1112.5, "B3LYP-D4 nuclear motion, with spin and symmetry": -16.2, "total with no outer waters": 61.2, "ωB97M-V change to the model with outer waters": -0.9, "total with 12 outer waters": 60.3}, "species": [{"species": "[Ru(C₂H₇NO)(H₂O)₄]²⁺", "spin": "singlet", "spins_tried": ["singlet"], "coordination_number": 6, "shape": "octahedral", "opposite_each_other": ["H₂O and H₂O", "H₂O and alcohol OH of C₂H₇NO", "H₂O and amine N of C₂H₇NO"], "bonds_to_the_centre": [{"donor": "amine N of C₂H₇NO", "B3LYP-D4_lengths_Å": [2.092], "ωB97M-V_bond_orders": [0.45]}, {"donor": "alcohol OH of C₂H₇NO", "B3LYP-D4_lengths_Å": [2.13], "ωB97M-V_bond_orders": [0.3]}, {"donor": "H₂O", "B3LYP-D4_lengths_Å": [2.14, 2.143, 2.143, 2.19], "ωB97M-V_bond_orders": [0.29, 0.29, 0.29, 0.24]}], "ωB97M-V_charges_e": {"Ru": 0.88, "C₂H₇NO": 0.46, "H₂O, on average": 0.17}, "the_ligands'_movable_protons_are_on": {"alcohol O, bound to the centre": 1}, "most_positive_proton": {"on": "O", "ωB97M-V_charge_e": 0.436, "B3LYP-D4_bond_length_Å": 0.971}, "ωB97M-V_levels_eV": {"highest filled": -8.196, "lowest empty": 0.422}, "ωB97M-V_dipole_D": 3.4, "ωB97M-V_SMD_solvation_energy_kJ_per_mol": -848.3, "CCSD_T1_diagnostic": 0.0134, "B3LYP-D4_zero_point_energy_kJ_per_mol": 535.2, "symmetry_number": 1, "searched": {"relaxations by the learned potential": 528, "constitutions ranked by DFT": 24, "forms that DFT began to relax": 9}, "other_forms": [{"form": "[Ru(C₂H₇NO)(H₂O)₅]²⁺", "spin": "singlet", "shape": "octahedral", "donors": {"amine N of C₂H₇NO": 1, "H₂O": 5}, "the_ligands'_movable_protons_are_on": {"alcohol O": 1}, "free_energy_above_it_with_no_outer_waters_kJ_per_mol": {"ωB97M-V": 19.0, "PBE0-D3(BJ)": 17.0, "r²SCAN-D4": 16.0, "LC-ωPBE-D3(BJ)": 22.7}}], "B3LYP-D4_harmonic_wavenumbers_cm⁻¹": "47 93 102 116 121 128 132 136 145 154 171 188 204 273 319 349 377 386 387 392 471 507 522 555 561 566 596 643 685 691 726 736 876 894 1003 1027 1067 1127 1188 1236 1290 1321 1386 1443 1451 1465 1591 1592 1593 1595 1605 3060 3066 3123 3134 3448 3513 3730 3732 3733 3742 3753 3801 3802 3803 3812", "B3LYP-D4_atoms_Å": "Ru 0.000 0.000 0.000; N 0.764 1.837 -0.645; C -0.350 2.819 -0.705; C -1.568 2.151 -1.304; O -1.830 0.968 -0.502; H 1.180 1.737 -1.577; H 1.510 2.209 -0.049; H -0.567 3.150 0.321; H -0.078 3.703 -1.304; H -2.445 2.813 -1.267; H -1.381 1.844 -2.345; O 0.222 -0.736 -1.997; O -0.168 0.768 1.993; O 1.897 -0.877 0.476; O -0.862 -1.905 0.650; H -1.664 -1.811 1.190; H -0.534 -1.260 -2.309; H -0.475 0.116 2.645; H 1.821 -1.657 1.051; H -0.788 1.513 2.070; H 0.994 -1.317 -2.106; H 2.505 -0.279 0.941; H -1.122 -2.487 -0.083; H -2.492 0.412 -0.944", "forms_compared_with_outer_waters": {"about": "Each is from its own search, and as DFT left it. Their free energies are by ωB97M-V and the learned potential's vibrations, and are unsure by about 10 kJ/mol. ", "forms": [{"form": "[Ru(C₂H₇NO)(H₂O)₄]²⁺", "spin": "singlet", "shape": "octahedral", "donors": {"amine N of C₂H₇NO": 1, "alcohol OH of C₂H₇NO": 1, "H₂O": 4}, "the_ligands'_movable_protons_are_on": {"alcohol O, bound to the centre": 1}, "free_energy_kJ_per_mol": 0}, {"form": "[Ru(C₂H₇NO)(H₂O)₅]²⁺", "spin": "singlet", "shape": "octahedral", "donors": {"amine N of C₂H₇NO": 1, "H₂O": 5}, "the_ligands'_movable_protons_are_on": {"alcohol O": 1}, "free_energy_kJ_per_mol": 31}]}, "its_clusters_with_outer_waters": [{"hydrogen_bonds_given_to_the_outer_waters": 10, "hydrogen_bonds_taken_from_them": 4, "ωB97M-V_charge_on_them_e": 0.45, "B3LYP-D4_bonds_to_the_centre_Å": {"amine N of C₂H₇NO": [2.101], "alcohol OH of C₂H₇NO": [2.141], "H₂O": [2.141, 2.16, 2.171, 2.202]}, "ωB97M-V_chemical_potential_less_that_with_no_outer_waters_kJ_per_mol": -32.0}], "the_first_cluster's_B3LYP-D4_atoms_Å": "Ru 0.000 0.000 0.000; N 1.158 1.736 -0.247; C 0.378 2.738 -1.016; C -0.356 2.034 -2.136; O -1.135 0.985 -1.525; H 2.006 1.505 -0.773; H 1.478 2.163 0.625; H -0.345 3.206 -0.331; H 1.028 3.526 -1.426; H -1.026 2.725 -2.670; H 0.351 1.587 -2.854; O 1.265 -0.897 -1.477; O -1.182 0.921 1.571; O 1.131 -0.947 1.577; O -1.296 -1.772 0.178; H -2.205 -1.618 -0.177; H 0.749 -1.316 -2.217; H -1.401 0.218 2.222; H 0.505 -1.215 2.283; H -2.044 1.242 1.208; H 1.736 -1.654 -1.056; H 1.794 -0.342 2.007; H -0.943 -2.581 -0.267; H -1.555 0.385 -2.215; O 2.836 0.843 2.582; H 2.147 1.536 2.752; H 3.252 0.655 3.436; O -2.398 -0.682 -3.091; H -3.055 -0.931 -2.403; H -2.900 -0.302 -3.853; O -3.311 1.511 0.022; H -2.610 1.539 -0.672; H -3.830 2.324 -0.072; O -3.656 0.430 -5.251; H -4.137 -0.206 -5.805; H -4.318 1.101 -5.020; O 4.238 0.043 0.256; H 3.759 0.375 1.045; H 3.542 -0.139 -0.394; O 2.221 -2.966 0.071; H 3.201 -2.989 0.184; H 1.895 -2.361 0.775; O -1.247 -1.490 2.888; H -1.455 -1.872 2.005; H -1.700 -2.031 3.550; O -3.773 -1.097 -0.749; H -4.585 -1.557 -0.490; H -3.851 -0.174 -0.413; O 4.937 -2.629 0.431; H 4.792 -1.652 0.467; H 5.249 -2.872 1.316; O -0.172 -2.271 -3.299; H -1.030 -1.785 -3.279; H -0.266 -2.991 -2.641; O 0.735 2.567 2.748; H 0.467 2.936 3.603; H -0.036 2.046 2.426; O -0.103 -3.912 -1.023; H -0.354 -4.820 -0.797; H 0.801 -3.773 -0.653"}, {"species": "[Ru(C₂H₇NO)(OH)(H₂O)₄]⁺", "spin": "singlet", "spins_tried": ["singlet"], "coordination_number": 6, "shape": "octahedral", "opposite_each_other": ["H₂O and H₂O", "H₂O and OH", "H₂O and amine N of C₂H₇NO"], "bonds_to_the_centre": [{"donor": "amine N of C₂H₇NO", "B3LYP-D4_lengths_Å": [2.11], "ωB97M-V_bond_orders": [0.43]}, {"donor": "OH", "B3LYP-D4_lengths_Å": [2.095], "ωB97M-V_bond_orders": [0.41]}, {"donor": "H₂O", "B3LYP-D4_lengths_Å": [2.154, 2.154, 2.198, 2.202], "ωB97M-V_bond_orders": [0.29, 0.28, 0.23, 0.23]}], "ωB97M-V_charges_e": {"Ru": 0.85, "C₂H₇NO": 0.19, "H₂O, on average": 0.13, "OH": -0.58}, "the_ligands'_movable_protons_are_on": {"alcohol O": 1}, "most_positive_proton": {"on": "O", "ωB97M-V_charge_e": 0.432, "B3LYP-D4_bond_length_Å": 0.972}, "ωB97M-V_levels_eV": {"highest filled": -7.588, "lowest empty": 0.532}, "ωB97M-V_dipole_D": 12.11, "ωB97M-V_SMD_solvation_energy_kJ_per_mol": -336.7, "CCSD_T1_diagnostic": 0.0146, "B3LYP-D4_zero_point_energy_kJ_per_mol": 566.8, "symmetry_number": 1, "searched": {"relaxations by the learned potential": 176, "constitutions ranked by DFT": 15, "forms that DFT began to relax": 9}, "other_forms": [{"form": "[Ru(C₂H₆NO)(H₂O)₄]⁺", "spin": "singlet", "shape": "octahedral", "donors": {"amine N of C₂H₆NO": 1, "alcohol O of C₂H₆NO": 1, "H₂O": 4}, "free_energy_above_it_with_no_outer_waters_kJ_per_mol": {"ωB97M-V": -9.8, "PBE0-D3(BJ)": -6.5, "r²SCAN-D4": -5.2, "LC-ωPBE-D3(BJ)": -9.8}}, {"form": "[Ru(C₂H₇NO)(OH)(H₂O)₃]⁺", "spin": "singlet", "shape": "octahedral", "donors": {"amine N of C₂H₇NO": 1, "alcohol OH of C₂H₇NO": 1, "H₂O": 3, "OH": 1}, "the_ligands'_movable_protons_are_on": {"alcohol O, bound to the centre": 1}, "free_energy_above_it_with_no_outer_waters_kJ_per_mol": {"ωB97M-V": -6.1, "PBE0-D3(BJ)": -0.8, "r²SCAN-D4": 0.4, "LC-ωPBE-D3(BJ)": -6.3}}], "B3LYP-D4_harmonic_wavenumbers_cm⁻¹": "85 92 101 103 115 120 129 132 164 175 185 189 203 239 254 321 332 341 345 366 374 413 442 453 465 495 512 514 577 618 629 675 700 716 775 854 894 899 1040 1053 1098 1123 1170 1200 1306 1324 1386 1423 1449 1460 1547 1585 1588 1592 1595 1631 2571 3012 3042 3090 3110 3240 3433 3497 3716 3742 3747 3780 3788 3795 3813 3819", "B3LYP-D4_atoms_Å": "Ru 0.000 0.000 0.000; N 0.984 -0.786 -1.694; C 0.251 -1.007 -2.966; C -0.177 0.287 -3.650; O -1.141 1.046 -2.928; H 1.796 -0.192 -1.899; H 1.387 -1.684 -1.412; H 0.897 -1.557 -3.672; H -0.623 -1.639 -2.755; H 0.717 0.909 -3.844; H -0.613 0.024 -4.626; O -0.974 0.860 1.778; O 1.913 0.450 0.883; O 0.104 1.899 -0.879; O -1.975 -0.302 -0.804; O -0.025 -2.021 0.863; H -0.414 2.531 -0.361; H 2.627 -0.180 0.693; H -0.114 -2.031 1.830; H -0.566 0.599 2.619; H -1.923 0.113 -1.708; H -1.906 0.601 1.862; H -0.761 -2.567 0.542; H -0.656 1.515 -2.151; H -2.192 -1.236 -0.954; H 2.226 1.301 0.530", "forms_compared_with_outer_waters": {"about": "Each is from its own search, and as DFT left it. Their free energies are by ωB97M-V and the learned potential's vibrations, and are unsure by about 10 kJ/mol. ", "forms": [{"form": "[Ru(C₂H₇NO)(OH)(H₂O)₄]⁺", "spin": "singlet", "shape": "octahedral", "donors": {"amine N of C₂H₇NO": 1, "H₂O": 4, "OH": 1}, "the_ligands'_movable_protons_are_on": {"alcohol O": 1}, "free_energy_kJ_per_mol": 0}, {"form": "[Ru(C₂H₆NO)(H₂O)₄]⁺", "spin": "singlet", "shape": "octahedral", "donors": {"amine N of C₂H₆NO": 1, "alcohol O of C₂H₆NO": 1, "H₂O": 4}, "free_energy_kJ_per_mol": 7}]}, "its_clusters_with_outer_waters": [{"hydrogen_bonds_given_to_the_outer_waters": 8, "hydrogen_bonds_taken_from_them": 5, "ωB97M-V_charge_on_them_e": 0.13, "B3LYP-D4_bonds_to_the_centre_Å": {"amine N of C₂H₇NO": [2.115], "OH": [2.126], "H₂O": [2.165, 2.165, 2.188, 2.211]}, "ωB97M-V_chemical_potential_less_that_with_no_outer_waters_kJ_per_mol": -31.0}], "the_first_cluster's_B3LYP-D4_atoms_Å": "Ru 0.000 0.000 0.000; N 1.139 -0.720 -1.630; C 0.536 -1.010 -2.953; C 0.093 0.238 -3.705; O -0.978 0.942 -3.086; H 1.925 -0.080 -1.783; H 1.580 -1.581 -1.304; H 1.274 -1.530 -3.587; H -0.314 -1.693 -2.806; H 0.957 0.914 -3.837; H -0.242 -0.069 -4.708; O -1.109 0.751 1.760; O 1.876 0.436 0.988; O 0.012 1.920 -0.911; O -1.912 -0.330 -0.961; O -0.027 -2.016 0.850; H -0.609 2.509 -0.454; H 2.553 -0.302 0.920; H 0.079 -2.013 1.840; H -0.513 0.784 2.543; H -1.794 -0.063 -1.907; H -1.874 0.176 2.001; H -0.921 -2.404 0.680; H -0.603 1.444 -2.285; H -2.205 -1.262 -0.912; H 2.273 1.220 0.532; O 2.459 2.502 -0.640; H 2.622 3.424 -0.394; H 1.440 2.396 -0.785; O 2.017 -3.671 0.187; H 1.198 -3.155 0.403; H 1.934 -4.519 0.649; O -4.080 1.092 0.081; H -3.629 1.912 0.378; H -3.366 0.618 -0.403; O 3.777 1.218 -2.630; H 3.202 1.249 -3.410; H 3.304 1.748 -1.938; O -2.587 -2.675 0.291; H -3.034 -2.124 0.978; H -3.033 -3.535 0.284; O -3.415 -0.719 2.013; H -3.957 -0.771 2.815; H -3.851 -0.053 1.422; O 3.672 -1.505 0.817; H 3.164 -2.338 0.703; H 4.093 -1.365 -0.069; O 0.973 0.655 3.505; H 1.365 1.296 4.117; H 1.498 0.688 2.665; O -2.222 3.070 0.859; H -2.330 3.766 1.524; H -1.786 2.318 1.327; O 4.658 -1.250 -1.732; H 4.282 -0.417 -2.098; H 4.097 -1.983 -2.073; O 0.289 -1.988 3.519; H 1.022 -2.560 3.794; H 0.603 -1.068 3.681; O 3.142 -3.520 -2.335; H 2.440 -3.431 -2.996; H 2.671 -3.632 -1.476"}], "run_times": ["a search by a learned potential (OrbMol-v2, with a cheap continuum), with single points by B3LYP-D4 in C-PCM water in PySCF, 2 runs (3 to 30 atoms): 18 to 368 s each on 8 vCPUs (AMD EPYC).", "relaxation of the likeliest forms by B3LYP-D4 in C-PCM water, in PySCF, 2 runs (26 to 27 atoms): 709 to 826 s each on 8 vCPUs (AMD EPYC, Intel Xeon).", "a search by a learned potential (OrbMol-v2, with a cheap continuum), with single points and forces by B3LYP-D4 in C-PCM water in PySCF, 3 runs (26 to 30 atoms): 314 to 553 s each on 8 vCPUs (AMD EPYC, Intel Xeon).", "relaxation of the likeliest forms by B3LYP-D4 in C-PCM water, in PySCF (3 atoms): 17 s on 4 vCPUs (AMD EPYC).", "vibrations by B3LYP-D4 in C-PCM water, in PySCF (3 atoms): 5 s on 4 vCPUs (AMD EPYC).", "def2-TZVPD single points in PySCF, in four functionals in SMD water, and in ωB97M-V also in C-PCM and a vacuum, 9 runs (3 to 27 atoms): 11 to 1,091 s each on 4 vCPUs (AMD EPYC, Intel Xeon).", "vibrations by B3LYP-D4 in C-PCM water, in PySCF, 5 runs (23 to 27 atoms): 413 to 1,018 s each on 16 vCPUs (AMD EPYC, Intel Xeon).", "a search of outer waters by a learned potential (OrbMol-v2, with a cheap continuum), 4 runs (59 to 63 atoms): 868 to 1,405 s each on 32 vCPUs (AMD EPYC).", "relaxation with outer waters by B3LYP-D4 in C-PCM water, in PySCF, 4 runs (59 to 63 atoms): 881 to 2,357 s each on 16 vCPUs (AMD EPYC, Intel Xeon).", "def2-TZVPD single points in PySCF, in three functionals in SMD water, 4 runs (59 to 63 atoms): 656 to 1,047 s each on 32 vCPUs (AMD EPYC, Intel Xeon).", "vibrations with outer waters by B3LYP-D4 in C-PCM water, in PySCF, 6 runs (60 to 62 atoms): 1,963 to 2,353 s each on 32 vCPUs (AMD EPYC, Intel Xeon)."]}